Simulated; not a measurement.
{"reaction": "GaH3(C2H4) → GaH3 + C2H4", "what": "Loss of C2H4 from (ethylene)trihydridogallium as a neutral molecule, in the gas", "ligands": {"C2H4": "ethylene"}, "about": "Each species is calculated as one uncharged molecule in vacuum, in its lowest form found, whatever its form in a real solid, liquid or vapour. Molecules are chosen to fill series, and some have never been made.", "series": ["Loss of C2H4 from MH3(C2H4) as a neutral molecule, in the gas", "Loss of L from GaH3L as a neutral molecule, in the gas", "Loss of C2H4 from Ga(C2H4)Z3 as a neutral molecule, in the gas"], "method": {"program": "The DFT code, in Gaussian basis sets, with all electrons and scalar relativity (X2C).", "structures": "Shapes, conformers and spins were searched with the learned potential OrbMol-v2. The lowest few of each spin were then relaxed in PBE0-D3(BJ), which also gave the harmonic vibrations. That used x2c-TZVPPall on C and H, and the energies' basis on other atoms.", "energies": "Single points on those structures, each with a search for lower electronic states, in x2c-TZVPPall (quadruple zeta from K on) with added diffuse functions, and with no counterpoise correction. Open shells are unrestricted, and so is a singlet where that lowers it. Each species has the spin that is lowest in ωB97M-V, which is the main method. ωB97M(2) is a double hybrid.", "CCSD(T)": "On restricted Hartree–Fock orbitals, in x2c-TZVPPall, plus MP2's change on going to x2c-QZVPPall with added diffuse functions. Hf to Hg instead have cc-pwCVTZ-PP and cc-pwCVQZ-PP, with core potentials. The valence is correlated, with any shells just under it, and the rest is frozen. It isn't extrapolated to a complete basis.", "thermal_terms": "An ideal gas at 1 bar, of rigid rotors with PBE0-D3(BJ)'s unscaled harmonic vibrations. The entropy of modes under about 100 cm⁻¹ is damped by Grimme's formula. Only one conformer counts, so entropies and free energies of floppy molecules are rough. All the methods share these terms, and the spin–orbit shift.", "charges_and_bond_orders": "Intrinsic charges and spin populations come from the DFT code's own form of intrinsic atomic orbitals, and bond orders are Wiberg–Mayer indices in similar orbitals.", "spin_orbit_coupling": "Only degenerate radicals' first-order lowering is counted, from their PBE0 orbitals, or for a free atom from the DFT code's built-in PBE atom."}, "check_against_measurements": "On 25 measured binding enthalpies of neutral ligands (mostly CO on transition metals, and amines and ethers on group 13), ωB97M-V is off by a mean of 13 kJ/mol (12%), and misses the marks that were set beforehand. Its changes between like molecules are 52% off, and 23 of the 27 clear ones have the right sign. The other methods' mean errors are PBE0-D3(BJ) 14% (a miss), r²SCAN-D4 17% (a miss), ωB97M(2) 27% (a miss), CCSD(T) 9.9% on 18. CCSD(T)'s leaves out 2 cases with a free Cu atom or opposed spins, withheld by a rule made after this check showed that such values can be far off.", "check_of_the_search": "Of 139 random reactions that were searched again, with 2.5 times the effort and other random starts, 0 of 263 species and 2 of 32 saddles came out over 4 kJ/mol lower. The largest fall in a barrier was 41 kJ/mol (13%). The reaction enthalpies moved by a mean of 0.1 kJ/mol (0.04%). That leaves out 1 whose repeat hadn't ended.", "products_less_reactants": {"enthalpy_at_298_K_kJ_per_mol": {"ωB97M-V": 34.5, "PBE0-D3(BJ)": 39.5, "r²SCAN-D4": 42.8, "ωB97M(2)": 35.3, "CCSD(T)": 34.1}, "agreement": "The 5 values agree on its sign. They span 9 kJ/mol, or 25% of ωB97M-V's.", "its_parts_kJ_per_mol": {"ωB97M-V electronic energy": 41.7, "spin–orbit shift": 0.0, "PBE0-D3(BJ) zero-point energy": -9.7, "heating to 298 K": 2.4}, "PBE0-D3(BJ)_entropy_at_298_K_J_per_mol_K": 117, "ωB97M-V_Gibbs_energy_at_1_bar_kJ_per_mol": {"298 K": -1, "500 K": -25, "700 K": -48}, "D3(BJ)_dispersion's_part_of_PBE0's_value_kJ_per_mol": 7.3}, "the_broken_bond_in_PBE0-D3(BJ)": {"ligand": "C2H4", "binds": "not bonded to the centre", "distances_Å": {"Ga–C": [2.576, 2.577]}, "sum_of_those_bonds'_orders": 0.35, "ligand's_intrinsic_charge_e": 0.15, "ligand's_Bader_charge_e": 0.07, "electronic_energy_to_part_the_unrelaxed_fragments_kJ_per_mol": 54, "their_relaxation_afterwards_kJ_per_mol": {"the rest": -6, "the ligand": -1}}, "ceilings_on_the_rate": {"method": "A rough ceiling, as no path was searched: the equilibrium constant, times the rate at which the two products would rejoin if every collision of hard spheres 5 Å across did so, and at most kT/h. A barrier to rejoining, a change of spin or the need to line up makes the real rate lower, perhaps by powers of ten. It's the forward rate alone, in the high-pressure limit, so a small molecule at a reactor's pressure can be far slower, and a surface far faster. The rates aren't checked against measurements, and an error of 10 kJ/mol changes one 8-fold at 300 °C. The methods share their entropies, whose error can be tenfold too, and isn't in the spread.", "200 °C": {"log10_of_the_rate_per_s": {"ωB97M-V": 12.3, "PBE0-D3(BJ)": 11.7, "r²SCAN-D4": 11.4, "ωB97M(2)": 12.2, "CCSD(T)": 12.3}, "spread_across_methods_in_powers_of_ten": 1.0, "in_ωB97M-V": {"set_by": "the products' parting", "ΔH_kJ_per_mol": 32, "log10_of_the_prefactor_of_exp(−ΔH/RT)_per_s": 15.9}}, "300 °C": {"log10_of_the_rate_per_s": {"ωB97M-V": 12.9, "PBE0-D3(BJ)": 12.5, "r²SCAN-D4": 12.2, "ωB97M(2)": 12.8, "CCSD(T)": 13.0}, "spread_across_methods_in_powers_of_ten": 0.8, "in_ωB97M-V": {"set_by": "the products' parting", "ΔH_kJ_per_mol": 31, "log10_of_the_prefactor_of_exp(−ΔH/RT)_per_s": 15.8}}, "400 °C": {"log10_of_the_rate_per_s": {"ωB97M-V": 13.1, "PBE0-D3(BJ)": 12.9, "r²SCAN-D4": 12.7, "ωB97M(2)": 13.1, "CCSD(T)": 13.1}, "spread_across_methods_in_powers_of_ten": 0.5, "at the cap that kT/h sets": ["ωB97M-V", "ωB97M(2)", "CCSD(T)"]}}, "species": [{"species": "GaH3(C2H4)", "name": "(ethylene)trihydridogallium", "formula": "C2H7Ga", "spin": "singlet", "starts_relaxed": {"by the learned potential": 48, "by DFT, until clearly higher": 1}, "in_PBE0-D3(BJ)": {"bonds_to_the_centre": [{"ligand": "H", "count": 3, "distances_Å": {"Ga–H": 1.558}, "bond_order": 0.94, "relaxed_force_constant_N_per_m": 219, "ligand's_intrinsic_charge_e": -0.16}, {"ligand": "C2H4", "count": 1, "binds": "not bonded to the centre", "distances_Å": {"Ga–C": [2.576, 2.577]}, "sum_of_those_bonds'_orders": 0.35, "ligand's_intrinsic_charge_e": 0.15}], "angles_degrees": {"H–Ga–H": [118, 120]}, "centre's_charge_e": {"intrinsic": 0.33, "Bader": 1.14}, "dipole_moment_D": 2.34, "highest_filled_level_eV": -8.03, "orbital_gap_eV": 7.03, "zero_point_energy_kJ_per_mol": 193.1, "entropy_at_298_K_J_per_mol_K": 320, "strongest_harmonic_infrared_bands_[cm⁻¹,km/mol]": [[722, 283], [751, 214], [1010, 95], [1952, 218], [1960, 217]], "atoms_Å": "Ga 0.000 0.000 0.000; H 0.248 -1.448 -0.517; H 1.159 0.782 0.684; H -1.235 0.773 -0.554; C -0.725 -1.249 2.135; C -1.477 -0.144 2.106; H -1.093 -2.195 1.758; H 0.267 -1.246 2.571; H -2.483 -0.155 1.705; H -1.122 0.793 2.518"}}, {"species": "GaH3", "name": "gallium trihydride", "formula": "H3Ga", "spin": "singlet", "starts_relaxed": {"by the learned potential": 16, "by DFT, until clearly higher": 3}, "in_PBE0-D3(BJ)": {"bonds_to_the_centre": [{"ligand": "H", "count": 3, "distances_Å": {"Ga–H": 1.554}, "bond_order": 0.95, "relaxed_force_constant_N_per_m": 228, "ligand's_intrinsic_charge_e": -0.16}], "angles_degrees": {"H–Ga–H": [120]}, "centre's_charge_e": {"intrinsic": 0.47, "Bader": 1.18}, "dipole_moment_D": 0.0, "highest_filled_level_eV": -8.59, "orbital_gap_eV": 6.77, "zero_point_energy_kJ_per_mol": 49.2, "entropy_at_298_K_J_per_mol_K": 218, "strongest_harmonic_infrared_bands_[cm⁻¹,km/mol]": [[732, 157], [766, 275], [1989, 496]], "atoms_Å": "Ga 0.000 0.000 0.000; H 0.301 0.939 -1.200; H 1.107 -0.299 1.048; H -1.408 -0.639 0.152"}}, {"species": "C2H4", "name": "ethylene", "formula": "C2H4", "smiles": "C=C", "spin": "singlet"}], "notes_on_the_results": {"remarks": ["In the lowest form found, C2H4 is only loosely held, over 1.3 times the sum of the covalent radii from the centre."]}, "run_times": ["search over shapes, conformers and spins, with the learned potential OrbMol-v2, 3 runs (4 to 10 atoms): 14 to 70 s each on 4 vCPUs (AMD EPYC).", "PBE0-D3(BJ) relaxations and vibrations, in the DFT code, 3 runs (4 to 10 atoms): 10 to 66 s each on 4 vCPUs (AMD EPYC).", "single points in four functionals, with PBE0's charges and bond orders, in the DFT code, 3 runs (4 to 10 atoms): 17 to 58 s each on 4 vCPUs (AMD EPYC).", "CCSD(T) in a triple-zeta basis, and MP2 in a quadruple-zeta one, in the DFT code (10 atoms): 28 s on 8 vCPUs (AMD EPYC).", "CCSD(T) in a triple-zeta basis, and MP2 in a quadruple-zeta one, in the DFT code, 2 runs (4 to 6 atoms): 5 to 6 s each on 4 vCPUs (AMD EPYC).", "PBE0-D3(BJ) single points of the two unrelaxed fragments, in the DFT code (4 atoms): 6 s on 4 vCPUs (AMD EPYC)."]}